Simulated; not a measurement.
{"formula": "ScCo2BC", "space_group": "Cmcm", "property": "Bader charges", "method": {"name": "r²SCAN, with Bader's analysis of the density", "program": "our DFT code", "known_error": "In our tests on over 100 crystals, our DFT code's and VASP's mean charges of an element differed by 0.01 e in the median, and by about 0.3 e at most, in perchlorates, where our DFT code's match a calculation with all the electrons."}, "notes": ["A Bader charge is not an oxidation state: in a salt it's usually smaller, and in an alloy it also counts how the atoms share the space.", "Our own script averages the atoms' charges, and gives any maximum of the density on a bond between two like atoms of a non-metal or metalloid to those atoms.", "Electrons between the atoms, as in an electride, count as an atom's unless the density has a maximum there.", "The remaining notes are on the crystal's structure and ground state.", "r²SCAN puts the magnetic metals Cr, Fe and Co too low in energy beside many of their compounds, so one that has been made can seem unstable, most of all where that element is among its competing phases."], "structure": {"cell": {"a": 3.318, "b": 9.854, "c": 6.285}, "sites": [["Sc", "4c", 0, 0.4507, 0.25], ["Co", "8f", 0, 0.1711, 0.0605], ["B", "4c", 0, 0.7327, 0.25], ["C", "4a", 0, 0, 0]], "relaxed_in": "r²SCAN", "starting_structure": "a calculated one from the Alexandria database"}, "values": {"mean_charges_e": {"Sc": 1.73, "Co": 0.06, "B": -0.53, "C": -1.32}, "mean_basin_volumes_Å3": {"Sc": 9.2, "Co": 10.7, "B": 9.7, "C": 11.1}}, "ground_state": {"method": "r²SCAN", "program": "our DFT code", "energy_above_hull_meV_per_atom": 69, "magnetic_order": "none"}, "run_times": {"this_property": ["Our DFT code, r²SCAN single point with Bader charges (10 atoms, 864 k-points): 47 s on 4 vCPUs (Intel Xeon)."]}}